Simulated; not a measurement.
{"formula": "Na4CP2O7·2H2O", "space_group": "P-4", "property": "vacancy", "of": {"defect": "Na vacancy", "site": ["Na", "4h", 0.0335, 0.3022, 0.1423], "charge": 0}, "method": {"name": "r²SCAN+rVV10 supercell, relaxed in a fixed cell", "program": "dft", "known_error": "In 25 pure metals the vacancy's energy was 0.3 eV from the measured one on average and up to 1.1 eV off, and five vacancies other than O's in compounds with a gap were 0.2 to 1.1 eV too low; no alloy or metallic compound was checked, and of magnetic compounds only two oxides, whose O vacancies were 0.3 and 0.9 eV too high."}, "notes": ["It is in a supercell of 80 atoms that repeats every 10.5 Å.", "In the compound the chemical potential of Na is at most its element's, and wherever it is lower, the vacancy costs less by as much.", "Only the neutral defect was calculated, though in a crystal with a gap a charged one may cost less.", "An element's sites are numbered in the order in which the structure lists them.", "The remaining notes are on the crystal's structure and ground state.", "The gap in r²SCAN+rVV10 is typically 20 to 30% too narrow, by our tests."], "caution": "Some of these results are doubtful; see the notes after them.", "structure": {"cell": {"a": 8.367, "c": 6.361}, "sites": [["Na", "4h", 0.0335, 0.3022, 0.1423], ["Na", "4h", 0.3176, 0.5739, 0.303], ["H", "4h", 0.071, 0.1823, 0.6994], ["H", "4h", 0.1495, 0.8243, 0.5018], ["C", "2g", 0, 0.5, 0.6437], ["P", "4h", 0.1699, 0.5924, 0.7929], ["O", "2g", 0, 0.5, 0.4499], ["O", "4h", 0.1111, 0.7672, 0.804], ["O", "4h", 0.158, 0.8198, 0.3494], ["O", "4h", 0.1749, 0.5137, 0.0073], ["O", "4h", 0.3195, 0.5726, 0.6631]], "relaxed_in": "r²SCAN+rVV10", "starting_structure": "a measured one from the Crystallography Open Database"}, "values": {"formation_energy_with_its_atom_put_in_its_element_eV": 4.32, "the_same_with_no_atom_moved_eV": 4.86, "element_as": "bcc Na (space group Im-3m)", "change_of_net_moment_muB": 1.0}, "ground_state": {"method": "r²SCAN+rVV10", "program": "dft", "energy_above_hull_meV_per_atom": 146, "magnetic_order": "none"}, "notes_on_the_results": {"notes": ["Of the sites that DFT relaxed, the cheapest is Na1.", "Relaxing moves the nearest atoms: 6 O by 0.06 to 0.18 Å outwards.", "The crystal's gap in r²SCAN+rVV10 is 2.53 eV, and the vacancy leaves 1.0 empty states in it, about 0.4 eV above the valence band. Further empty levels lie down to about 0.3 eV under the conduction band.", "Many real oxides, nitrides and halides trap a hole on one or two anions beside a cation's vacancy, and a functional without exact exchange tends to spread it. So such a vacancy's empty levels may lie much deeper in the gap, and nothing here shows that it is a shallow acceptor.", "One Na lies 6.4 Å away, about as far as the supercell reaches, yet its bond to one O, which is 4.4 Å from the defect, goes from 2.54 to 2.43 Å. So the distortion may be that of the defect and its copies together, and a lone one's may differ. A learned potential (PET-OMat) gave DFT its first guesses. It also pushed the atoms around this vacancy to look for other minima, and the lowest that it reached in that way led DFT to the same energy as another starting structure. Also relaxed: Na2 from its first guess, 0.22 eV higher (its largest move is H's 0.87 Å and its shortest new contact is H–O at 1.84 Å); Na2 from the undistorted crystal, 0.24 eV higher (its largest move is H's 0.84 Å and its shortest new contact is H–O at 1.90 Å)."]}, "run_times": {"this_property": ["The learned potential PET-OMat, relaxations of a supercell with a vacancy (79 atoms, 2 defect positions): 5.9 min on 16 vCPUs (AMD EPYC).", "r²SCAN+rVV10 relaxation in a fixed cell, 11 runs (2×2×2 k-mesh): from 26 s (80 atoms, 6 steps) to 3.0 min (79 atoms, spin-polarised, 15 steps) on 16 vCPUs, summing to 13 min.", "r²SCAN+rVV10 single point, 15 runs: from 10 s (40 atoms, 54 k-points) to 71 s (79 atoms, 3×3×3 k-mesh, spin-polarised) on 16 vCPUs, summing to 7.9 min.", "r²SCAN+rVV10 single point (40 atoms, 16 k-points): 16 s on 4 vCPUs (AMD EPYC).", "Together these used 7.2 vCPU-hours.", "Its runs, timed or not, include those on the perfect crystal, but not any shared ones behind its element's energy."]}}